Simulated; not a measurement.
{"formula": "Na2Pb2OsO6", "space_group": "C2/m", "property": "magnetic ground state among collinear orders", "method": {"name": "r²SCAN", "program": "dft", "known_error": "On oxides and halides that come out as metals without a U in our tests, it told rightly whether a magnet has a net moment or is an antiferromagnet in 25 of 44, and gave moments to 32 of 38 that have no magnetic order. Its competing phases and elements may have used any of our builds. Put on one zero, their energies agreed within 0.13 meV per atom in nine of ten, but about one magnetic run in fifty ended in another state."}, "notes": ["The moments are spins alone, and a site's is that within a sphere whose radius is about 0.4 of its atom's shortest bond. That holds only a third to three quarters of a 4d or 5d ion's spin.", "A label such as O1 counts that element's sites, in the structure's order.", "The values with spin–orbit coupling rest on a further run, with no atom moved and the spins started along c. All the others leave it out.", "The polarisation is averaged over about 0.1 eV.", "Without a U, r²SCAN can turn an insulating oxide or halide with moments into a metal.", "The magnetic orders were compared without spin–orbit coupling, which is strong on Os, and can change which is lowest.", "r²SCAN can give a metal moments that are too large, or that the real one lacks, and can choose the wrong order."], "caution": "Some of these results are doubtful; see the notes after them.", "structure": {"cell": {"a": 6.22, "b": 10.039, "c": 5.771, "beta": 105.23}, "sites": [["Na", "4g", 0, 0.1481, 0], ["Pb", "4h", 0, 0.3381, 0.5], ["Os", "2c", 0, 0, 0.5], ["O", "4i", 0.1945, 0, 0.2903], ["O", "8j", 0.1817, 0.1426, 0.6901]], "relaxed_in": "r²SCAN", "starting_structure": "a calculated one from the Alexandria database"}, "values": {"magnetic_order": "ferromagnetic", "kind_of_order_is_decided_in_this_method": true, "net_moment_μB_per_formula_unit": 2.0, "magnetisation_T": 0.13, "site_moments_μB": {"Os": 0.95, "O1": 0.08, "O2": 0.05}, "spin_polarisation_at_fermi_level_percent": 100, "whole_band_gap_of_the_insulating_spin_eV": 0.93, "with_spin_orbit": {"sizes_of_spin_moments_μB": {"Os": 0.89}, "net_spin_moment_μB_per_formula_unit": 1.88}, "without_it_on_the_same_k_points": {"sizes_of_spin_moments_μB": {"Os": 0.95}, "net_spin_moment_μB_per_formula_unit": 2.0}, "list_of_orders": [{"order": "parallel spins", "energy_meV_per_magnetic_atom": 0}, {"order": "spins opposed in all of the Os–Os pairs at 5.77 Å, none at 5.90 Å and none at 6.22 Å", "energy_meV_per_magnetic_atom": 2.6}, {"order": "spins opposed in none of the Os–Os pairs at 5.77 Å, half at 5.90 Å and none at 6.22 Å", "energy_meV_per_magnetic_atom": 17.0}, {"order": "spins opposed in none of the Os–Os pairs at 5.77 Å, all at 5.90 Å and none at 6.22 Å", "energy_meV_per_magnetic_atom": 62}]}, "ground_state": {"method": "r²SCAN", "program": "dft", "energy_above_hull_meV_per_atom": 107}, "notes_on_the_results": {"notes": ["By their coarse meshes of k-points, the list's energies can be several meV off.", "This is the lowest state found from eight collinear starts. The list's distances and energies, per Os, are from rougher runs with fewer k-points, on the structure relaxed from parallel spins. With the full k-points, and relaxed only where that promised a gain, the best other state lies 5.8 meV per Os higher. The list leaves out further states, from +66 up.", "It is a half-metal, with its gap in the minority spin."]}}